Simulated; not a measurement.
{"formula": "K4ScPu3O12", "space_group": "I4/m", "property": "Bader charges", "method": {"name": "r²SCAN+U (U = 1 eV on Pu), with Bader's analysis of the density", "program": "our DFT code", "known_error": "In our tests on over 100 crystals, our DFT code's and VASP's mean charges of an element differed by 0.01 e in the median, and by about 0.3 e at most, in perchlorates, where our DFT code's match a calculation with all the electrons."}, "notes": ["Sites are numbered by element in the order of the structure's list, and are given only where an element's atoms differ by 0.05 e or more.", "A Bader charge is not an oxidation state: in a salt it's usually smaller, and in an alloy it also counts how the atoms share the space.", "Our own script averages the atoms' charges, and gives any maximum of the density on a bond between two like atoms of a non-metal or metalloid to those atoms.", "The values leave out spin–orbit coupling.", "The remaining notes are on the crystal's structure and ground state.", "With spin–orbit coupling a gap in r²SCAN+U is usually too narrow, so it needn't be nearer the real one than the gap without.", "r²SCAN+U can choose the wrong magnetic order, or give one to a crystal that really has none.", "With a U, an order of the f orbitals can distort a crystal far more than it really does."], "caution": "The crystal's structure or ground state is in some doubt; see the notes after the results.", "structure": {"cell": {"a": 8.392, "c": 8.399}, "sites": [["K", "8f", 0.25, 0.25, 0.25], ["Sc", "2a", 0, 0, 0], ["Pu", "2b", 0, 0, 0.5], ["Pu", "4c", 0, 0.5, 0], ["O", "4d", 0, 0.5, 0.25], ["O", "4e", 0, 0, 0.2527], ["O", "8h", 0.0014, 0.261, 0], ["O", "8h", 0.2444, 0.5053, 0]], "relaxed_in": "r²SCAN+U (U = 1 eV on Pu)", "starting_structure": "a calculated one from the Alexandria database"}, "values": {"mean_charges_e": {"K": 0.85, "Sc": 2.14, "Pu": 2.67, "O": -1.13}, "charges_of_unlike_sites_e": {"Pu1": 2.62, "Pu2": 2.69, "O1": -1.11, "O2": -1.2, "O3": -1.11, "O4": -1.12}, "mean_basin_volumes_Å3": {"K": 17.5, "Sc": 9.0, "Pu": 13.8, "O": 14.6}}, "ground_state": {"method": "r²SCAN+U", "program": "our DFT code", "energy_above_hull_meV_per_atom": 52, "magnetic_order": "ferrimagnetic"}, "notes_on_the_results": {"notes": ["The remaining notes are on the crystal's structure and ground state.", "The crystal's structure is within 0.1 Å of space group Im-3m.", "The crystal's relaxation began in space group Im-3m with 20 atoms in the primitive cell, and didn't keep that symmetry.", "The ground state's moments on plutonium are the spins alone, without the orbital moments that spin–orbit coupling brings. The real moments on plutonium, and their order, may be quite different, or they may vanish."]}, "run_times": {"this_property": ["Our DFT code, r²SCAN+U single point with Bader charges (20 atoms, 150 k-points, spin-polarised): 2.8 min on 16 vCPUs (Intel Xeon)."]}}